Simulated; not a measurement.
{"formula": "RbKHg2As2", "space_group": "P-3m1", "property": "phonon spectrum", "method": {"name": "harmonic phonons by finite displacements in r²SCAN+rVV10", "program": "The DFT code for the forces and phonopy 4.13 for the interpolation, with our own scripts for the force constants and sums", "known_error": "In our tests on crystals that r²SCAN makes metals without moments, the entropy at 298 K was typically 2% from the measured one and at worst 13% too low (13 crystals), the highest optical frequency at Γ, without any longitudinal shift, typically 4% and at worst 14% (14), and the zone's boundary wasn't tested."}, "notes": ["The force constants are from frozen waves at 4 distinct wavevectors, on a superlattice that is at least 9 Å across. The softest waves were calculated again with more k-points.", "The electrons are smeared by 0.15 eV, which weakens any anomaly that comes from the Fermi surface.", "On a superlattice under 10 Å across the displacements may be off by 5% or more, since it has few of the long waves on which they rest.", "The sums over the modes are given whether or not the crystal survives to each temperature, and leave out anharmonicity, thermal expansion and the electrons' part.", "The k-points can move a metal's low modes far: in our tests a denser mesh raised one by half in one metal, and made a large imaginary one real in another.", "An instability that the Fermi surface causes between the calculated wavevectors could be missed, as could a weak one to a uniform strain.", "The Debye temperature is that of a Debye spectrum with the same mean frequency, and can lie far from the usual one, which rests on the sound waves.", "The dispersion's lines are in the reciprocal axes of the conventional cell, and run from Γ up to the wave that doubles the primitive cell. A point with * is interpolated, which is least sure for the lowest branches, and can make a real mode imaginary. On a superlattice under 10 Å across, a low mode with * can be off by half or more, as one was in our test of HfVGe.", "The values leave out spin–orbit coupling."], "caution": "Some of these results are doubtful; see the notes after them.", "values": {"has_imaginary_modes": false, "highest_frequency_cm-1": 200, "optical_frequencies_at_gamma_cm-1": [35, 35, 39, 44, 64, 64, 70, 94, 96, 96, 133, 153, 153, 153, 153], "frequencies_at_zone_boundary_cm-1": {"A": [24, 24, 24, 24, 30, 32, 56, 58, 65, 65, 96, 96, 103, 141, 155, 155, 155, 155], "M": [36, 37, 39, 55, 61, 62, 64, 77, 83, 95, 96, 98, 120, 125, 188, 189, 189, 190], "L": [36, 37, 46, 48, 59, 63, 63, 80, 83, 88, 98, 101, 120, 125, 188, 189, 189, 190]}, "dispersion_cm-1": {"(ζ, 0, 0)": {"ζ = 0": [0, 0, 0, 35, 35, 39, 44, 64, 64, 70, 94, 96, 96, 133, 153, 153, 153, 153], "ζ = 1/8*": [16, 19, 36, 38, 40, 46, 48, 63, 64, 72, 93, 96, 99, 132, 158, 158, 159, 160], "ζ = 1/4*": [28, 35, 37, 40, 52, 63, 64, 66, 71, 77, 91, 96, 107, 128, 171, 171, 172, 173], "ζ = 3/8*": [34, 37, 39, 49, 58, 63, 64, 75, 82, 90, 92, 97, 117, 125, 183, 184, 184, 185], "ζ = 1/2": [36, 37, 39, 55, 61, 62, 64, 77, 83, 95, 96, 98, 120, 125, 188, 189, 189, 190]}, "(ζ, ζ, 0)": {"ζ = 0": [0, 0, 0, 35, 35, 39, 44, 64, 64, 70, 94, 96, 96, 133, 153, 153, 153, 153], "ζ = 1/6*": [37, 40, 41, 43, 52, 64, 64, 70, 76, 77, 90, 99, 109, 127, 173, 174, 179, 179], "ζ = 1/4*": [44, 50, 52, 53, 55, 64, 69, 78, 79, 89, 91, 108, 117, 121, 182, 183, 193, 194], "ζ = 1/3*": [48, 48, 56, 61, 61, 61, 75, 75, 80, 91, 91, 116, 116, 118, 185, 185, 198, 200], "ζ = 1/2": [36, 37, 39, 55, 61, 62, 64, 77, 83, 95, 96, 98, 120, 125, 188, 189, 189, 190]}, "(0, 0, ζ)": {"ζ = 0": [0, 0, 0, 35, 35, 39, 44, 64, 64, 70, 94, 96, 96, 133, 153, 153, 153, 153], "ζ = 1/8*": [6, 6, 10, 34, 34, 38, 45, 64, 64, 69, 96, 96, 96, 134, 153, 153, 154, 154], "ζ = 1/4*": [13, 13, 19, 32, 32, 37, 48, 64, 64, 65, 96, 96, 99, 137, 154, 154, 154, 154], "ζ = 3/8*": [18, 18, 26, 28, 28, 35, 53, 61, 64, 64, 96, 96, 102, 140, 154, 154, 155, 155], "ζ = 1/2": [24, 24, 24, 24, 30, 32, 56, 58, 65, 65, 96, 96, 103, 141, 155, 155, 155, 155]}}, "density_of_states": {"bin_width_cm-1": 10, "percent_of_modes": [0, 0, 2, 8, 10, 11, 11, 8, 6, 9, 4, 5, 4, 1, 0, 1, 3, 5, 9, 4]}, "mean_frequency_cm-1": 96, "mean_frequency_by_element_cm-1": {"Rb": 73, "K": 109, "Hg": 68, "As": 129}, "debye_temperature_of_the_mean_frequency_K": 184, "widest_gap_cm-1": 12, "branch_groups": [{"branches": 14, "range_cm-1": [0, 141], "kinetic_energy_percent": {"Hg": 39, "Rb": 21, "K": 21, "As": 18}}, {"branches": 4, "range_cm-1": [153, 200], "kinetic_energy_percent": {"As": 86, "Hg": 13}}], "zero_point_energy_meV_per_atom": 17.9, "vibrational_free_energy_meV_per_atom": {"50 K": 16, "100 K": 7, "200 K": -25, "298 K": -70, "600 K": -250, "1000 K": -549}, "vibrational_entropy_J_per_K_mol_atoms": {"50 K": 10.4, "100 K": 22.8, "200 K": 38.5, "298 K": 48.1, "600 K": 65.3, "1000 K": 78.0}, "isochoric_heat_capacity_J_per_K_mol_atoms": {"50 K": 14.5, "100 K": 20.8, "200 K": 23.7, "298 K": 24.4, "600 K": 24.8, "1000 K": 24.9}, "isochoric_specific_heat_at_298_K_J_per_g_K": 0.217, "mean_on_site_force_constant_N_per_m": {"Rb": 28, "K": 29, "Hg": 74, "As": 90}, "rms_displacement_along_one_axis_at_298_K_Å": {"Rb": 0.144, "K": 0.144, "Hg": 0.126, "As": 0.135}, "rms_displacement_along_one_axis_at_0_K_Å": {"Rb": 0.054, "K": 0.065, "Hg": 0.04, "As": 0.05}, "rms_displacement_by_axis_at_298_K_Å": {"Rb": {"c": 0.132, "perpendicular to c": 0.15}, "K": {"c": 0.133, "perpendicular to c": 0.149}, "Hg": {"c": 0.137, "perpendicular to c": 0.12}, "As": {"c": 0.178, "perpendicular to c": 0.106}}}, "structure": {"cell": {"a": 4.55, "c": 10.084}, "sites": [["Rb", "1a", 0, 0, 0], ["K", "1b", 0, 0, 0.5], ["Hg", "2d", "1/3", "2/3", 0.2624], ["As", "2d", "1/3", "2/3", 0.7424]], "relaxed_in": "r²SCAN+rVV10", "starting_structure": "a calculated one from the Open Quantum Materials Database"}, "ground_state": {"method": "r²SCAN+rVV10", "program": "dft", "energy_above_hull_meV_per_atom": 0, "magnetic_order": "none"}, "notes_on_the_results": {"notes": ["The zone's boundary is listed only where a wave doubles the cell. The softest mode there has 69% of its kinetic energy on Hg and 23% on As, and moves the atoms mostly perpendicular to c.", "It's calculated as a metal, without LO–TO splitting, so if the real crystal has a gap, the top of each band of modes may be too low.", "The remaining notes are on the crystal's structure and ground state.", "The ground state's bands, in r²SCAN+rVV10, touch or overlap only slightly, and that functional can close a real gap."]}, "run_times": {"this_property": ["r²SCAN+rVV10 single point (6 atoms, 576 k-points): 47 s on 4 vCPUs (Intel Xeon).", "r²SCAN+rVV10 single point, 29 runs: from 13 s (6 atoms, 576 k-points) to 3.4 min (12 atoms, 972 k-points) on 16 vCPUs, summing to 29 min.", "phonopy, phonon spectrum and thermal properties from given force constants (6 atoms): 2 s on 4 vCPUs (AMD EPYC).", "phonopy, phonon density of states from given force constants (6 atoms): 2 s on 4 vCPUs (AMD EPYC).", "phonopy, phonon dispersion from given force constants (6 atoms): 2 s on 4 vCPUs (AMD EPYC).", "Together these used 7.8 vCPU-hours."]}}